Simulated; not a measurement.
{"formula": "TmCrO4", "space_group": "I4_122", "property": "electric field gradients and quadrupole couplings", "method": {"name": "r²SCAN+U (U = 1 eV on Cr)", "program": "our DFT code", "known_error": "In our tests on 74 crystals, none a known magnet or with a U, 83 quadrupole couplings lay typically 10% from the measured ones, but small ones can be far off, and in four salts with nearly degenerate d orbitals Fe's Mössbauer splittings were mostly 1.6 to 3 times too large."}, "notes": ["The gradients are for atoms at rest. Vzz is the tensor's principal value of largest size. A coupling is the size of eQVzz/h, for the isotope's tabulated quadrupole moment Q (Stone, IAEA, INDC(NDS)-0833, 2021).", "The gradients are those of the magnetic state, whose order, uneven filling of the orbitals or slight distortion can give a site a gradient or an asymmetry that the structure's symmetry forbids. Where it makes a site's atoms differ, the largest is given. An NQR line leaves out the hyperfine field of that order, which would split it.", "Any hyperfine field from the 4f moments of Tm is left out.", "The remaining notes are on the crystal's structure and ground state.", "Tm is calculated as trivalent, with its 4f electrons held in the core, so their moment and levels are left out. Its PAW file is pslibrary's, regenerated with an added f projector that was set by agreement with VASP.", "Tm's empty 4f level may really lie below the conduction band, and narrow the gap.", "r²SCAN+U can choose the wrong magnetic order, or give one to a crystal that really has none.", "With a U, an order of the d orbitals can distort a crystal far more than it really does."], "caution": "Some of these results are doubtful; see the notes after them.", "values": {"sites": {"Tm": {"Vzz_1e21_V_per_m2": null}, "Cr": {"Vzz_1e21_V_per_m2": 10.8, "asymmetry": 0.4, "isotope": "53Cr", "quadrupole_coupling_size_MHz": 39.0, "highest_NQR_line_MHz": 20.0}, "O": {"Vzz_1e21_V_per_m2": -4.18, "asymmetry": 1.0, "isotope": "17O", "quadrupole_coupling_size_MHz": 2.59, "highest_NQR_line_MHz": 0.685}}}, "structure": {"cell": {"a": 7.012, "c": 6.173}, "sites": [["Tm", "4a", 0, 0, 0], ["Cr", "4b", 0, 0, 0.5], ["O", "16g", 0.0047, 0.1848, 0.3237]], "relaxed_in": "r²SCAN+U (U = 1 eV on Cr)", "starting_structure": "a measured one from the Crystallography Open Database"}, "ground_state": {"method": "r²SCAN+U", "program": "our DFT code", "energy_above_hull_meV_per_atom": 0, "magnetic_order_without_4f_moments": "ferromagnetic"}, "notes_on_the_results": {"notes": ["In 10²¹ V/m², Vzz comes out as +8.23 (asymmetry 0.42) at Tm. That isn't given as a value, since the 4f electrons are frozen as a round shell, which leaves out their own gradient.", "By Löwdin's projections, O's p orbital along the axis of Vzz holds 1.70 electrons, and the two across it 1.57 each on average. These counts move charge from anions to cations, so they compare only between sites with like neighbours, and to about 0.03 electron. In our tests an imbalance of under 0.2 electron followed the gradient poorly.", "Where the asymmetry is near 1, Vzz's sign and axis say little.", "The remaining notes are on the crystal's structure and ground state.", "The crystal's structure is within 0.1 Å of space group I4_1/amd.", "The crystal's relaxation began in space group I4_1/amd with 12 atoms in the primitive cell, and didn't keep that symmetry.", "Learned potentials relaxed some other structures of this formula and put them higher, and DFT didn't calculate them, so one may still be lower.", "The electrons with a U may settle in several states, and this is the lowest that a search found in this cell.", "In our tests on oxides of tetravalent or pentavalent Cr, so narrow a gap in r²SCAN with a U was typically a quarter of HSE06's. So it may be several times too narrow, though the only one that we could set against measurement was too wide."]}, "run_times": {"this_property": ["Our DFT code, r²SCAN+U single point with electric field gradients (12 atoms, 256 k-points, spin-polarised): 36 s on 4 vCPUs (AMD EPYC).", "Our DFT code, r²SCAN+U single point (12 atoms, 256 k-points, spin-polarised): 58 s on 4 vCPUs (AMD EPYC).", "Together these used 6.3 vCPU-minutes."]}}